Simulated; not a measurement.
{"molecule": "GaCpCl2", "what": "The cross section and rate for the ionisation of dichloro(cyclopentadienyl)gallium by electrons, with its polarisability, in the gas", "formula": "C5H5Cl2Ga", "ligands": {"Cp": "cyclopentadienyl"}, "about": "Each species is calculated as one molecule in vacuum, in its lowest form found. Molecules are chosen to fill series, and some have never been made.", "series": ["The ions of MCpCl2, in the gas", "The ions of GaCl2X, in the gas", "The ions of GaCp₃₋ₙClₙ, in the gas"], "method": {"structure": "The lowest form found of the neutral, a singlet, from starts that the learned potential OrbMol-v2 proposed. It was relaxed in ωB97X-D3(BJ), in PySCF.", "cross_section": "The binary-encounter-Bethe (BEB) model of Kim and Rudd (Phys. Rev. A 50, 3954), a formula with no fitted constant, on the binding and kinetic energies of Hartree–Fock orbitals from PySCF 2.15.1. Those are in def2-TZVP. The level with the largest share (99%) of the orbital that ωB97X-D3(BJ)'s ion lacks is moved to ωB97M-V's vertical ionisation energy, as is any that lies above that, and the others keep Hartree–Fock's energies, which are often too deep. The rates depend strongly on those levels, so they're rougher than the peak. It's the total over all the ions that a collision gives, but leaves out excitation followed by autoionisation. Orbitals of like energies are listed together. Atoms beyond Ne have that basis uncontracted, and SBKJC core potentials, after Huo and Kim (Chem. Phys. Lett. 319, 576). Ionisation from those cores is left out.", "on_G₀W₀'s_levels": "The same sum, on ωB97X-D3(BJ)'s orbitals in that basis, with their binding energies from PySCF's G₀W₀ (density-fitted, by analytic continuation), and with no level moved. Each estimates a band of the photoelectron spectrum, without spin–orbit coupling, though beyond about 20 eV a real band often breaks up into satellites. Levels that DFT puts deeper than 40 eV only keep DFT's energies, and are marked so. A level's make-up is Löwdin's, in the free atoms' orbitals.", "dipole_and_polarisability": "ωB97M-V without its VV10 term, in PySCF, with all electrons in x2c-TZVPPall and diffuse functions. The polarisability is the electronic part alone, from the dipole in small static fields."}, "checks_against_measurements": ["On 13 measured peak cross sections of main-group molecules (etchants, CO2 and halides of Si, Ga, Ge and Sn), BEB on Hartree–Fock's levels is off by a mean of 1.54 Å² (20.6%), and it misses the limits that were set beforehand (20% in values, 50% in their differences, and 85% of those with the right sign). Its mean signed error is -9.8%, and its largest is 3.71 Å². Its differences between related molecules are 38% off, and 10 of the 11 that are clearly not zero have the right sign. On those 13, BEB on G₀W₀'s levels is off by 22.7%, and misses the limits too. On 7 more (alcohols, oxides of nitrogen and C2H2), which are too few to judge, the two are off by 12.5% and 20.6%, or 16.1% and 19.5% with a rough value for SiMe4.", "The rates, and the cross sections away from the peak, aren't checked.", "On 240 measured photoelectron bands up to 20 eV, of 50 small closed-shell molecules with no metal (matched in order), G₀W₀ is off by a mean of 0.24 eV (1.6%) and at most 1.0 eV, which passes the limit of 3% that was set beforehand. On 58 measured first bands of closed shells, many with heavy atoms, G₀W₀ is off by a mean of 0.15 eV (1.3%) and at most 0.5 eV, which passes the limit of 3% that was set beforehand. Radicals' aren't checked.", "On 16 measured polarisabilities (of hydrides, halides, three metallocenes and OsO4), ωB97M-V is off by a mean of 0.31 Å³ (3.6%), which passes the limit of 6% that was set beforehand, as do its trends. It had no case like this one, so this counts as unchecked."], "vertical_ionisation_energy_eV": {"ωB97M-V": 9.23, "PBE0-D3(BJ)": 9.17, "r²SCAN-D4": 9.07, "B2GP-PLYP-D3(BJ)": 9.29, "CCSD(T)": 9.35}, "Hartree–Fock_orbitals_[binding_eV,kinetic_eV,electrons]": [[9.4, 30.8, 2, "moved to the ionisation energy"], [9.6, 30.8, 2], [12.2, 25.0, 4], [12.5, 26.3, 2], [12.9, 21.8, 2], [13.6, 27.6, 2], [14.5, 26.4, 2], [15.0, 36.1, 4], [15.6, 33.7, 4], [17.2, 23.8, 2], [19.8, 26.3, 2], [20.8, 36.4, 4], [26.8, 43.6, 4], [28.7, 30.9, 2], [29.2, 27.3, 2], [32.3, 86.2, 2], [33.6, 342.7, 8], [33.7, 303.5, 2], [124.7, 166.7, 6], [180.6, 88.5, 2], [306.4, 435.9, 10]], "BEB_cross_section_Å²": {"10 eV": 0.184, "12 eV": 0.828, "15 eV": 2.74, "20 eV": 6.89, "30 eV": 12.8, "50 eV": 17.8, "70 eV": 18.9, "100 eV": 18.4, "200 eV": 14.7, "500 eV": 8.74, "1000 eV": 5.37}, "its_peak": {"eV": 74, "Å²": 18.9}, "BEB_rate_coefficient_for_Maxwellian_electrons_m³_per_s": {"kT = 2 eV": {"value": 4.9e-16, "with_the_methods'_highest_and_lowest_ionisation_energies": [4.8e-16, 5.2e-16]}, "kT = 3 eV": {"value": 3.9e-15, "with_the_methods'_highest_and_lowest_ionisation_energies": [3.8e-15, 4e-15]}, "kT = 5 eV": {"value": 2.5e-14, "with_the_methods'_highest_and_lowest_ionisation_energies": [2.5e-14, 2.5e-14]}, "kT = 10 eV": {"value": 1.3e-13, "with_the_methods'_highest_and_lowest_ionisation_energies": [1.3e-13, 1.3e-13]}}, "on_G₀W₀'s_levels": {"G₀W₀_levels_[binding_eV,kinetic_eV,electrons,make-up]": [[9.4, 33.4, 4, "84% C 2p"], [11.5, 26.0, 4, "98% Cl 3p"], [11.7, 27.6, 2, "89% Cl 3p"], [12.2, 22.1, 2, "81% Cl 3p"], [12.8, 29.8, 2, "80% Cl 3p"], [13.4, 30.8, 2, "63% C 2p"], [13.7, 36.2, 4, "72% C 2p"], [14.3, 31.9, 2, "47% C 2p, 27% Cl 3p"], [14.3, 35.8, 2, "72% C 2p, 24% H 1s"], [15.8, 24.6, 2, "47% C 2p, 21% Cl 3p"], [18.0, 27.1, 2, "58% C 2p, 29% H 1s"], [18.6, 37.7, 4, "48% C 2p, 26% C 2s"], [23.0, 47.0, 2, "55% C 2s, 29% C 2p"], [23.0, 53.0, 2, "51% C 2s, 28% C 2p"], [24.5, 89.9, 4, "66% Cl 3s, 20% Ga 3d"], [27.1, 334.4, 4, "94% Ga 3d"], [27.2, 353.7, 2, "100% Ga 3d"], [27.3, 275.3, 4, "79% Ga 3d"], [27.6, 59.2, 2, "58% C 2s, 22% C 2p"], [106.6, 165.6, 6, "100% Ga 3p", "DFT's"], [157.5, 87.9, 2, "99% Ga 3s", "DFT's"], [280.4, 435.4, 10, "99% C 1s", "DFT's"]], "BEB_cross_section_Å²": {"10 eV": 0.174, "12 eV": 0.915, "15 eV": 3.45, "20 eV": 8.23, "30 eV": 14.8, "50 eV": 20.1, "70 eV": 21.1, "100 eV": 20.4, "200 eV": 16.2, "500 eV": 9.68, "1000 eV": 5.95}, "its_peak": {"eV": 72, "Å²": 21.1}, "BEB_rate_coefficient_for_Maxwellian_electrons_m³_per_s": {"kT = 2 eV": 5.7e-16, "kT = 3 eV": 4.6e-15, "kT = 5 eV": 3e-14, "kT = 10 eV": 1.5e-13}, "agreement": "Its first level, at 9.35 eV, is 1% above ωB97M-V's vertical ionisation energy without its spin–orbit shift. Its peak is 11% above that on Hartree–Fock's levels, and its rate at kT = 3 eV is 18% above theirs."}, "in_ωB97M-V": {"dipole_moment_D": 2.82, "mean_polarisability_Å³": 16.4}, "atoms_in_ωB97X-D3(BJ)_Å": "Ga 0.000 0.000 0.000; C 2.649 1.284 -0.897; C 1.673 2.153 -0.381; C 0.417 1.826 -0.955; C 0.655 0.692 -1.874; C 2.042 0.397 -1.802; H 3.694 1.253 -0.587; H 1.835 2.924 0.373; H -0.492 2.430 -0.934; H -0.053 0.339 -2.627; H 2.537 -0.419 -2.331; Cl -2.076 -0.515 0.099; Cl 1.261 -0.909 1.446", "run_times": ["ωB97X-D3(BJ) relaxations of a neutral species, with its vibrations, and its single points in four functionals and with spin–orbit coupling, and its ions at that structure, its Hartree–Fock orbitals and its dipole in small fields, in PySCF (13 atoms): 858 s on 8 vCPUs (AMD EPYC).", "ωB97X-D3(BJ) single points of a neutral and its cation, with the neutral's Hartree–Fock orbitals and G0W0 levels, in PySCF (13 atoms): 409 s on 8 vCPUs (AMD EPYC)."]}